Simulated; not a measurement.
{"film": "amorphous In–Ga–Zn oxide (In:Ga:Zn = 1:3:6)", "defect": "one added H", "series": "Added H atoms in amorphous In–Ga–Zn oxide (In:Ga:Zn = 1:3:6), from site to site", "method": "Plane-wave PAW DFT in our DFT code, at the one k-point (¼, ¼, ¼) and at the film's own fixed lattice. r²SCAN found the structures, with the middle of a smooth cutoff at 330 eV in the searches and then at 540 eV. HSE06, DD-PBE0 and HISS are single points at those structures, at 510 eV. DD-PBE0 has 1/ε∞ = 0.288 of exact exchange, by the film's calculated ε∞, and HISS is a double range-separated hybrid. An even number of electrons was relaxed without spin, and then tested for a lower magnetic state in r²SCAN, but in the hybrids only at saddles with a narrow gap. \"HSE06, relaxed\" is no single point, but has each structure converged again in HSE06. At each charge DFT relaxed starting structures about the site, and for a full shell that stayed there a learned potential proposed more. The lowest form at the site was taken, which needn't be the lowest in the cell. Where hops were searched, it then settled, step by step, into any lower minimum that it reaches with its electrons kept, either over less than 0.2 eV or, if that minimum is no hop away, by a way no higher than its lowest hop. Values are for the settled form unless they say otherwise. H was searched throughout one sphere, of radius 3.5 Å about an O, so its forms lie at different places. At +1 it's a hydroxyl. At −1 it was searched as H⁻ on metal, and separately as a hydroxyl beside two electrons that metals trap within 4.2 Å of the H, and a level takes the lower of those in each method unless it says otherwise. That second search mostly began by drawing two metals together as the O between them made way. It had no learned potential, hops or settling, so how fast its form arises is unknown, and charge 0 wasn't started from it. A hop moves an O or H by over 1.5 Å to another site, or changes what an H is bonded to. It keeps any trapped electrons at every minimum and saddle on its way, and in r²SCAN has a barrier back of at least 0.15 eV. Its barrier is r²SCAN's highest saddle over the start, with no zero-point energy or correction for images. Where it has several, those within 0.1 eV of that one were tested too, and some lower ones, as where its prefactor is large. Its rate adds the waiting time over any of them that lengthens the wait by a quarter or more in some method. An untested one may still be the slowest. A rate is along that one way, and counts no time in any minimum but the start. A hop's end may fall further. A single hop may be undone, so these aren't the activation energies of diffusion. Climbing-image nudged elastic bands (NEBs) ran towards the likeliest neighbouring minima. A saddle was sought at each hump, and any that converged was relaxed down both sides, until saddles, or NEBs with no hump, joined the two ends, or a few rounds had run. The lowest hops found are given, with each sort of end in turn. Rates are from harmonic transition-state theory with quantum modes and no thermal expansion, times Skodje and Truhlar's tunnelling factor for a parabolic barrier. A prefactor is one saddle's rate divided by exp(−barrier/kT), so it includes the zero-point energy, which the barrier leaves out. Every method's rate has r²SCAN's prefactor, in which any other mode within 15 cm⁻¹ of zero counts as 15. The modes are the whole cell's, at the lower cutoff. Structures and charges are r²SCAN's. In, Ga and Zn count as bonded to O within 2.65, 2.35 and 2.5 Å, and to H within 2.45, 2.2 and 2.25. A bond to O is broken or made if it passes that by 0.15 Å on both sides. Coordinates are in Å from the O, the vacant site, the H or the middle of two H.", "film's_making": "The film is modelled by 8 cubic, periodic and stoichiometric cells of 154 atoms, with no surface and no hydrogen of their own. A learned potential cooled each from a melt, at 10 K/ps from 1,900 to 700 K, at no pressure. r²SCAN relaxed the cells to zero pressure, though a cube keeps a shear stress of about 1 GPa, and aged them: it put a vacancy (neutral, and +2) or a proton at each O, or a hydride beside each metal atom, relaxed, undid that and relaxed again, and kept any form that was over 0.04 eV lower with no O–O or metal–metal bond. A wider search can still find lower ones. A sputtered or ALD film isn't made so, and its structure may differ.", "known_errors": "At 34 sites r²SCAN's search was repeated with twice the effort and another seed. Of their 50 lowest barriers, 37 stayed within 0.05 eV. The rest moved by a median of 24%, and three several-fold, mostly as the defect began in another form. At the full cutoff and with opposite finite differences, 12 hops' r²SCAN prefactors moved by 0.08 of a decade (root mean square; 20%), but the harmonic approximation itself wasn't tested. Converged again in cells eight times as large, in r²SCAN at the lower cutoff, 61 barriers moved by 0.10 eV (root mean square; 12% of their mean), and most where the defect rearranges the film widely. Nine more had saddles whose filled level lay over r²SCAN's conduction edge or within 0.3 eV of it, and at least four of those ionised. Even with their electrons kept at the defect, the nine fell by 25% on average (17% in HSE06 at those structures), and two by over 75%. At the same structures, 31 r²SCAN barriers differed in VASP by 0.05 eV (root mean square; 6%). Against the RPA at the same structures, 36 barriers of defects with H were on average 12% lower in r²SCAN, and 7 to 8% in HSE06 and DD-PBE0, while HISS's scattered by 12%. For 24 of bare vacancies, the root mean square difference was 5% in HSE06 and DD-PBE0, 10% in r²SCAN and 14% in HISS. ", "lab_check": "We found no measurement of single hops in a film, or of H⁻'s, so only H⁺'s long-range diffusion was tested. For H⁺ in crystalline In₂O₃, HSE06's diffusivity at 450 °C was 6 times the measured one, within our bar of 30 times, but its activation energy was 44% (0.21 eV) too high, which misses our bar of 25%. In amorphous InGaZnO₄, HSE06's diffusivity (a geometric mean of eight cells) was off from four measured ones by a factor of 12 (from the logarithms' root mean square), within the bar of 30, being about 12 times too low at 100 °C and 19 times too high at 400. Its activation energy was 54% (0.44 eV) over the slope through those four, which misses the bar of 25%, and the other methods' were 46 to 68% over. The search was widened after the first comparison, in which HSE06 had a factor of 14 and 61%. The four are from one study, by way of a later paper's figure, of films rich in H whose ratio we took to be 1:1:1, and don't lie on one line: deuterium's slope up to 200 °C is 0.89 eV, and H's from 300 °C is 1.29. In crystalline ZnO, where we set no bar as measured slopes disagree, HSE06's diffusivity at 300 °C was about 85 times two measured ones, which traps may lower. Models of films' anneals and transistors' drift that were built on like calculations have missed their tests against measurements.", "cell": {"atoms": "In7 Ga21 Zn42 O84", "side_Å": 12.53, "film's_density_g/cm³": 5.44}, "site": "cell 1, site 138, an O that was chosen at random, apart from its cell's others", "charges": [{"charge": "+1", "start": {"hydrogen_is": "a hydroxyl", "hydrogen": [{"nearest_O_Å": 1.02, "next_O_Å": 1.54, "between_those_O_Å": 2.56, "nearest_O's_metals": "Zn at 1.94 Å (4 O), Zn at 2.03 Å (5 O), Zn at 2.07 Å (4 O)", "Bader_charge_e": 0.62}]}, "search": "33 relaxations at neighbouring places, 51 NEBs and 54 saddles", "hops": [{"hop": "the proton moves to another O", "saddles_on_the_way": 3, "H_moves_Å": [1.82], "film's_change": {"furthest_move": "Zn by 0.71 Å", "move_over_0.5_Å": "1 Zn and 3 O", "bonds_broken": "1 Zn–O"}, "saddle": {"its_unstable_mode_moves_most": "H", "hydrogen": [{"nearest_O_Å": 0.98, "next_O_Å": 2.14, "between_those_O_Å": 2.95, "nearest_O's_metals": "Ga at 1.87 Å (4 O), In at 2.08 Å (5 O)", "Bader_charge_e": 0.61}], "atoms_within_3.5_Å_of_the_moving_H_xyz": "H 0.00 0.00 0.00; O 0.78 0.52 0.27; O -1.18 -0.33 -1.76; O -1.82 -0.80 1.06; Ga 0.39 2.33 0.55; Zn -0.74 -2.24 0.59; Zn -0.24 1.16 -2.26; In 2.59 -0.46 -0.07; Zn -2.62 -0.04 -0.53; O 1.23 -2.17 1.10; Zn -1.60 0.41 2.51; O -1.12 2.32 1.65; O -0.34 2.88 -1.03; O 1.67 0.82 -2.79; O -0.81 -3.10 -1.24; O 2.44 -1.81 -1.70", "imaginary_wavenumber_cm⁻¹": 242}, "end": {"hydrogen_is": "a hydroxyl", "hydrogen": [{"nearest_O_Å": 0.971, "next_O_Å": 2.12, "between_those_O_Å": 2.77, "nearest_O's_metals": "Zn at 1.97 Å (5 O), Zn at 2.03 Å (4 O), Zn at 2.05 Å (4 O)", "Bader_charge_e": 0.57}]}, "end_over_the_start_eV": {"r²SCAN": 0.15, "HSE06": 0.18, "DD-PBE0": 0.18, "HISS": 0.18, "HSE06, relaxed": 0.18}, "barrier_eV": {"r²SCAN": 0.52, "HSE06": 0.58, "DD-PBE0": 0.58, "HISS": 0.56, "HSE06, relaxed": 0.58}, "barrier's_range_across_methods": {"eV": 0.06, "percent_of_their_mean": 11}, "repeats": [{"method": "Exact exchange with RPA correlation in our DFT code, on r²SCAN's orbitals, with a screening cutoff of 200 eV and at the same k-point and structures. The program warns of so coarse a mesh, but in one InGaZnO₄ cell a 2×2×2 one moved a level and two barriers by under 0.01 eV (about 1% of a barrier).", "barrier_eV": 0.61}], "zero-point_change_eV": -0.02, "other_saddles_that_slow_it": [{"over_r²SCAN's_highest_eV": {"r²SCAN": -0.02, "HSE06": -0.01, "DD-PBE0": 0.02, "HISS": 0.1}, "imaginary_wavenumber_cm⁻¹": 697, "zero-point_change_eV": -0.14, "prefactor_THz": {"100 °C": 810.0, "250 °C": 320.0, "400 °C": 200.0}}], "rates": {"100 °C": {"prefactor_THz": 39.0, "log10_of_the_rate_per_second": {"r²SCAN": 6.6, "HSE06": 5.8, "DD-PBE0": 5.7, "HISS": 5.7, "HSE06, relaxed": 5.8}, "range_in_decades": 0.9, "H's_rate_over_D's": 1.1}, "250 °C": {"prefactor_THz": 42.0, "log10_of_the_rate_per_second": {"r²SCAN": 8.6, "HSE06": 8.0, "DD-PBE0": 7.9, "HISS": 7.9, "HSE06, relaxed": 8.0}, "range_in_decades": 0.7, "H's_rate_over_D's": 1.1}, "400 °C": {"prefactor_THz": 45.0, "log10_of_the_rate_per_second": {"r²SCAN": 9.7, "HSE06": 9.3, "DD-PBE0": 9.2, "HISS": 9.1, "HSE06, relaxed": 9.2}, "range_in_decades": 0.6, "H's_rate_over_D's": 1.2}}, "notes": ["Its rates, and H's over D's (in r²SCAN), count the other saddle given too, while the barrier and the prefactor beside them are those of r²SCAN's highest alone. A height over it is from single points at both saddles, as the search left them, with spin tested only at a narrow gap. Relaxed HSE06 takes HSE06's."]}, {"hop": "the proton moves to another O", "saddles_on_the_way": 1, "H_moves_Å": [2.13], "film's_change": {"furthest_move": "Zn by 1.96 Å", "move_over_0.5_Å": "2 Zn and 9 O", "bonds_broken": "2 In–O and 3 Zn–O", "bonds_made": "3 Zn–O"}, "saddle": {"its_unstable_mode_moves_most": "H", "hydrogen": [{"nearest_O_Å": 0.977, "next_O_Å": 2.2, "between_those_O_Å": 3.07, "nearest_O's_metals": "Ga at 1.89 Å (4 O), In at 2.08 Å (5 O)", "Bader_charge_e": 0.62}], "atoms_within_3.5_Å_of_the_moving_H_xyz": "H 0.00 0.00 0.00; O 0.43 0.48 -0.74; O -0.20 -0.32 2.16; O -2.19 -0.76 -0.11; Ga 0.02 2.30 -0.51; O 0.83 -2.21 0.03; Zn -2.00 0.25 1.50; Zn -1.11 -2.23 -0.46; In 2.24 -0.46 -1.17; O -1.49 2.30 0.57; Zn 0.89 -1.80 1.97; O 1.42 3.04 0.26; Zn -2.96 -0.05 -1.70", "imaginary_wavenumber_cm⁻¹": 238}, "end": {"hydrogen_is": "a hydroxyl", "hydrogen": [{"nearest_O_Å": 1.006, "next_O_Å": 1.66, "between_those_O_Å": 2.64, "nearest_O's_metals": "Zn at 1.93 Å (4 O), Zn at 2.02 Å (4 O), Zn at 2.09 Å (5 O)", "Bader_charge_e": 0.63}]}, "end_over_the_start_eV": {"r²SCAN": 0.01, "HSE06": 0.02, "DD-PBE0": 0.03, "HISS": 0.0, "HSE06, relaxed": 0.02}, "barrier_eV": {"r²SCAN": 0.72, "HSE06": 0.78, "DD-PBE0": 0.79, "HISS": 0.75, "HSE06, relaxed": 0.77}, "barrier's_range_across_methods": {"eV": 0.07, "percent_of_their_mean": 9}, "zero-point_change_eV": -0.02, "rates": {"100 °C": {"prefactor_THz": 290.0, "log10_of_the_rate_per_second": {"r²SCAN": 4.7, "HSE06": 3.9, "DD-PBE0": 3.8, "HISS": 4.3, "HSE06, relaxed": 4.0}, "range_in_decades": 0.9, "H's_rate_over_D's": 1.1}, "250 °C": {"prefactor_THz": 340.0, "log10_of_the_rate_per_second": {"r²SCAN": 7.6, "HSE06": 7.0, "DD-PBE0": 7.0, "HISS": 7.3, "HSE06, relaxed": 7.1}, "range_in_decades": 0.6, "H's_rate_over_D's": 1.0}, "400 °C": {"prefactor_THz": 390.0, "log10_of_the_rate_per_second": {"r²SCAN": 9.2, "HSE06": 8.7, "DD-PBE0": 8.7, "HISS": 9.0, "HSE06, relaxed": 8.8}, "range_in_decades": 0.5, "H's_rate_over_D's": 1.0}}}, {"hop": "the proton moves to another O", "saddles_on_the_way": 3, "H_moves_Å": [2.99], "film's_change": {"furthest_move": "Zn by 1.26 Å", "move_over_0.5_Å": "2 Zn and 2 O", "bonds_broken": "4 Zn–O", "bonds_made": "1 Zn–O"}, "saddle": {"its_unstable_mode_moves_most": "H", "hydrogen": [{"nearest_O_Å": 1.208, "next_O_Å": 1.25, "between_those_O_Å": 2.43, "nearest_O's_metals": "Zn at 1.94 Å (4 O), Zn at 1.99 Å (5 O), Zn at 2.00 Å (4 O)", "Bader_charge_e": 0.6}], "atoms_within_3.5_Å_of_the_moving_H_xyz": "H 0.00 0.00 0.00; O 0.87 -0.39 -0.74; O -0.60 0.55 0.95; Zn 1.70 0.73 0.68; In -1.88 -1.13 1.13; Zn 0.24 0.26 -2.52; Zn -1.32 2.43 1.02; O -0.12 -2.35 1.80; Zn 2.12 -1.82 -1.15; O -3.02 -0.04 -0.63; O -0.38 2.08 -2.37; O 1.88 2.57 -0.10; O -1.89 -2.55 -0.54; Ga -2.45 -1.31 -1.84; O -1.02 -1.23 -2.97; O 1.42 1.81 2.52; O 2.96 -0.34 1.72; Zn -0.29 0.96 3.32; Zn 1.84 -1.93 2.27", "imaginary_wavenumber_cm⁻¹": 1022}, "end": {"hydrogen_is": "a hydroxyl", "hydrogen": [{"nearest_O_Å": 0.984, "next_O_Å": 1.85, "between_those_O_Å": 2.8, "nearest_O's_metals": "Zn at 2.03 Å (4 O), In at 2.15 Å (6 O), Zn at 2.20 Å (5 O)", "Bader_charge_e": 0.61}]}, "end_over_the_start_eV": {"r²SCAN": 0.4, "HSE06": 0.42, "DD-PBE0": 0.41, "HISS": 0.37, "HSE06, relaxed": 0.41}, "barrier_eV": {"r²SCAN": 0.89, "HSE06": 0.94, "DD-PBE0": 0.96, "HISS": 1.01, "HSE06, relaxed": 0.94}, "barrier's_range_across_methods": {"eV": 0.12, "percent_of_their_mean": 13}, "zero-point_change_eV": -0.15, "other_saddles_that_slow_it": [{"over_r²SCAN's_highest_eV": {"r²SCAN": -0.15, "HSE06": -0.13, "DD-PBE0": -0.15, "HISS": -0.16}, "imaginary_wavenumber_cm⁻¹": 130, "zero-point_change_eV": -0.04, "prefactor_THz": {"100 °C": 140.0, "250 °C": 150.0, "400 °C": 170.0}}], "rates": {"100 °C": {"prefactor_THz": 10000.0, "log10_of_the_rate_per_second": {"r²SCAN": 3.7, "HSE06": 3.0, "DD-PBE0": 2.8, "HISS": 2.1, "HSE06, relaxed": 3.0}, "range_in_decades": 1.6, "H's_rate_over_D's": 3.2}, "250 °C": {"prefactor_THz": 2600.0, "log10_of_the_rate_per_second": {"r²SCAN": 6.6, "HSE06": 6.1, "DD-PBE0": 6.0, "HISS": 5.5, "HSE06, relaxed": 6.1}, "range_in_decades": 1.1, "H's_rate_over_D's": 2.1}, "400 °C": {"prefactor_THz": 1400.0, "log10_of_the_rate_per_second": {"r²SCAN": 8.2, "HSE06": 7.9, "DD-PBE0": 7.8, "HISS": 7.4, "HSE06, relaxed": 7.9}, "range_in_decades": 0.9, "H's_rate_over_D's": 1.7}}, "notes": ["Its prefactor is unusually large, as the modes are much softer at the saddle. The harmonic rate may be too high.", "Its rates, and H's over D's (in r²SCAN), count the other saddle given too, while the barrier and the prefactor beside them are those of r²SCAN's highest alone. A height over it is from single points at both saddles, as the search left them, with spin tested only at a narrow gap. Relaxed HSE06 takes HSE06's."]}]}, {"charge": "−1", "start": {"hydrogen_is": "H on metal", "hydrogen": [{"nearest_O_Å": 2.618, "its_metals": "Zn at 1.56 Å (3 O)", "Bader_charge_e": -0.41}]}, "search": "22 relaxations at neighbouring places, 11 NEBs and 16 saddles", "ionising": "It can give electrons to the conduction band, as it becomes a hydroxyl. In r²SCAN the lowest such way found has its top 1.01 eV over the start. That is only an upper bound, and has no rate, since the band lies well over its true edge at this k-point.", "hops": [{"hop": "H moves among the metals", "saddles_on_the_way": 2, "H_moves_Å": [3.03], "film's_change": {"furthest_move": "Zn by 0.97 Å", "move_over_0.5_Å": "3 Zn and 1 O", "bonds_broken": "1 Ga–O and 2 Zn–O", "bonds_made": "3 Zn–O"}, "saddle": {"its_unstable_mode_moves_most": "H", "hydrogen": [{"nearest_O_Å": 2.249, "its_metals": "Zn at 1.60 Å (3 O), Zn at 2.22 Å (5 O)", "Bader_charge_e": -0.42}], "atoms_within_3.5_Å_of_the_moving_H_xyz": "H 0.00 0.00 0.00; Zn 1.24 -0.21 1.00; Zn -0.24 2.18 0.33; O -0.13 1.23 -1.88; O -2.15 -1.25 -0.37; O 0.18 -1.47 2.11; Ga -1.27 -1.94 1.15; Zn -1.69 -0.23 -1.99; O 1.47 1.76 1.34; Ga 1.61 1.07 -2.51; Zn 1.40 -2.22 -1.83; O 2.28 -0.61 -2.18; O 3.15 -0.49 0.73; O -1.95 2.74 -0.60", "imaginary_wavenumber_cm⁻¹": 348}, "end": {"hydrogen_is": "H on metal", "hydrogen": [{"nearest_O_Å": 2.538, "its_metals": "Zn at 1.69 Å (3 O), Zn at 1.70 Å (3 O)", "Bader_charge_e": -0.45}]}, "end_over_the_start_eV": {"r²SCAN": -0.43, "HSE06": -0.46, "DD-PBE0": -0.47, "HISS": -0.52, "HSE06, relaxed": -0.46}, "barrier_eV": {"r²SCAN": 0.36, "HSE06": 0.37, "DD-PBE0": 0.37, "HISS": 0.43, "HSE06, relaxed": 0.37}, "barrier's_range_across_methods": {"eV": 0.07, "percent_of_their_mean": 17}, "repeats": [{"method": "Exact exchange with RPA correlation in our DFT code, on r²SCAN's orbitals, with a screening cutoff of 200 eV and at the same k-point and structures. The program warns of so coarse a mesh, but in one InGaZnO₄ cell a 2×2×2 one moved a level and two barriers by under 0.01 eV (about 1% of a barrier).", "barrier_eV": 0.39}], "zero-point_change_eV": -0.04, "other_saddles_that_slow_it": [{"over_r²SCAN's_highest_eV": {"r²SCAN": -0.1, "HSE06": -0.09, "DD-PBE0": -0.09, "HISS": -0.09}, "imaginary_wavenumber_cm⁻¹": 76, "zero-point_change_eV": -0.03, "prefactor_THz": {"100 °C": 18.0, "250 °C": 16.0, "400 °C": 15.0}}], "rates": {"100 °C": {"prefactor_THz": 22.0, "log10_of_the_rate_per_second": {"r²SCAN": 8.4, "HSE06": 8.4, "DD-PBE0": 8.3, "HISS": 7.5, "HSE06, relaxed": 8.3}, "range_in_decades": 0.9, "H's_rate_over_D's": 1.4}, "250 °C": {"prefactor_THz": 19.0, "log10_of_the_rate_per_second": {"r²SCAN": 9.7, "HSE06": 9.7, "DD-PBE0": 9.6, "HISS": 9.1, "HSE06, relaxed": 9.6}, "range_in_decades": 0.6, "H's_rate_over_D's": 1.3}, "400 °C": {"prefactor_THz": 17.0, "log10_of_the_rate_per_second": {"r²SCAN": 10.4, "HSE06": 10.4, "DD-PBE0": 10.3, "HISS": 9.9, "HSE06, relaxed": 10.4}, "range_in_decades": 0.5, "H's_rate_over_D's": 1.3}}, "notes": ["Its rates, and H's over D's (in r²SCAN), count the other saddle given too, while the barrier and the prefactor beside them are those of r²SCAN's highest alone. A height over it is from single points at both saddles, as the search left them, with spin tested only at a narrow gap. Relaxed HSE06 takes HSE06's."]}, {"hop": "H moves among the metals", "saddles_on_the_way": 1, "H_moves_Å": [1.97], "film's_change": {"furthest_move": "O by 1.56 Å", "move_over_0.5_Å": "3 O and 2 Zn", "bonds_broken": "1 Ga–O and 1 Zn–O", "bonds_made": "1 Ga–O and 3 Zn–O"}, "saddle": {"its_unstable_mode_moves_most": "Zn", "hydrogen": [{"nearest_O_Å": 2.624, "its_metals": "Zn at 1.69 Å (4 O), Zn at 2.24 Å (4 O)", "Bader_charge_e": -0.45}], "atoms_within_3.5_Å_of_the_moving_H_xyz": "H 0.00 0.00 0.00; Zn -1.09 -1.29 -0.17; Zn 1.89 1.14 -0.39; O 0.88 -1.98 -1.49; O 0.73 2.16 -1.57; O -2.76 -0.21 0.39; O -0.06 -2.49 1.32; Ga 1.44 -2.60 0.15; Zn -2.14 0.84 1.89; O 1.79 2.04 1.37; Ga -0.31 -1.58 2.99; Zn 1.09 -0.93 -3.09; Zn -3.06 0.69 -1.36; O 1.02 -0.39 3.27; Ga -0.68 3.23 -1.01", "imaginary_wavenumber_cm⁻¹": 110}, "end": {"hydrogen_is": "H on metal", "hydrogen": [{"nearest_O_Å": 2.46, "its_metals": "Zn at 1.79 Å (4 O), Zn at 1.79 Å (4 O)", "Bader_charge_e": -0.46}]}, "end_over_the_start_eV": {"r²SCAN": 0.24, "HSE06": 0.31, "DD-PBE0": 0.31, "HISS": 0.4, "HSE06, relaxed": 0.31}, "barrier_eV": {"r²SCAN": 0.82, "HSE06": 0.89, "DD-PBE0": 0.9, "HISS": 0.98, "HSE06, relaxed": 0.89}, "barrier's_range_across_methods": {"eV": 0.15, "percent_of_their_mean": 17}, "zero-point_change_eV": -0.06, "rates": {"100 °C": {"prefactor_THz": 54.0, "log10_of_the_rate_per_second": {"r²SCAN": 2.6, "HSE06": 1.8, "DD-PBE0": 1.6, "HISS": 0.5, "HSE06, relaxed": 1.7}, "range_in_decades": 2.1, "H's_rate_over_D's": 1.3}, "250 °C": {"prefactor_THz": 39.0, "log10_of_the_rate_per_second": {"r²SCAN": 5.7, "HSE06": 5.0, "DD-PBE0": 4.9, "HISS": 4.2, "HSE06, relaxed": 5.0}, "range_in_decades": 1.5, "H's_rate_over_D's": 1.2}, "400 °C": {"prefactor_THz": 33.0, "log10_of_the_rate_per_second": {"r²SCAN": 7.4, "HSE06": 6.9, "DD-PBE0": 6.8, "HISS": 6.2, "HSE06, relaxed": 6.8}, "range_in_decades": 1.2, "H's_rate_over_D's": 1.1}}}]}], "note_on_the_runs": "A run of rough relaxations has up to four, with the time of all and the steps of the longest.", "run_times": ["rough r²SCAN relaxations of a search, in our DFT code, 16 runs (155 atoms): 109 to 544 s each on 8 vCPUs (AMD EPYC, Intel Xeon).", "rough r²SCAN bands, with their saddles and descents, in our DFT code, 62 runs (155 atoms): 128 to 1,856 s each on 8 vCPUs (AMD EPYC, Intel Xeon).", "r²SCAN saddle search and single point, in our DFT code, 6 runs (155 atoms): 154 to 605 s each on 8 vCPUs (AMD EPYC, Intel Xeon).", "single points in HSE06, DD-PBE0, HISS, with the search for lower states, in our DFT code, 4 runs (155 atoms): 38 to 57 s each on one H100.", "HSE06 saddle search and single point, in our DFT code, 3 runs (155 atoms): 26 to 29 s each on one H100.", "r²SCAN relaxation and single point, in our DFT code, 5 runs (155 atoms): 136 to 471 s each on 8 vCPUs (AMD EPYC, Intel Xeon).", "single points in HSE06, DD-PBE0, HISS, with the search for lower states, in our DFT code, 6 runs (155 atoms): 561 to 1,177 s each on 16 vCPUs (AMD EPYC, Intel Xeon).", "HSE06 relaxation and single point, in our DFT code, 2 runs (155 atoms): 325 to 695 s each on 16 vCPUs (AMD EPYC).", "the whole cell's rough r²SCAN force constants, by finite differences, in our DFT code, 6 runs (155 atoms): 9,301 to 30,046 s each on 4 vCPUs (AMD EPYC, Intel Xeon).", "HSE06 relaxation and single point, in our DFT code, 3 runs (155 atoms): 21 to 22 s each on one H100.", "the whole cell's rough r²SCAN force constants, by finite differences, in our DFT code, 4 runs (155 atoms): 147 to 184 s each on one H100.", "single point with r²SCAN, then the RPA, in our DFT code, 4 runs (155 atoms): 75 to 83 s each on one H100.", "HSE06 saddle search and single point, in our DFT code, 2 runs (155 atoms): 527 to 674 s each on 16 vCPUs (AMD EPYC).", "single points in r²SCAN, HSE06, DD-PBE0, HISS, with the search for lower states, in our DFT code, 6 runs (155 atoms): 38 to 46 s each on one H100."]}